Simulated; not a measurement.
{"formula": "Ag3Rh(PO4)2", "space_group": "C2/m", "property": "electric field gradients and quadrupole couplings", "method": {"name": "r²SCAN", "program": "dft", "known_error": "In our tests on 74 crystals, 83 quadrupole couplings of various elements lay typically 10% from the measured ones, and within 25% four times in five, though small ones can be far off."}, "notes": ["The gradients are for atoms at rest. Vzz is the tensor's principal value of largest size. A coupling is the size of eQVzz/h, for the isotope's tabulated quadrupole moment Q (Stone, IAEA, INDC(NDS)-0833, 2021). A site's number counts its element's sites in the structure's order.", "The remaining notes are on the crystal's structure and ground state.", "r²SCAN puts Cu's and Ag's filled d levels too high, so such a compound's gap is typically 0.8 to 1.5 eV too narrow, and can close."], "caution": "Some of these results are doubtful; see the notes after them.", "structure": {"cell": {"a": 8.481, "b": 5.378, "c": 7.307, "beta": 93.42}, "sites": [["Ag", "2a", 0, 0, 0], ["Ag", "4i", 0.3262, 0, 0.826], ["Rh", "2c", 0, 0, 0.5], ["P", "4i", 0.3409, 0, 0.3074], ["O", "4i", 0.238, 0, 0.4714], ["O", "4i", 0.2447, 0, 0.1229], ["O", "8j", 0.0481, 0.2673, 0.6936]], "relaxed_in": "r²SCAN", "starting_structure": "a guess, made by putting other elements into another crystal's structure, and relaxing or resizing it with learned potentials"}, "values": {"sites": {"Ag1": {"Vzz_1e21_V_per_m2": -12.3, "asymmetry": 0.73}, "Ag2": {"Vzz_1e21_V_per_m2": -7.62, "asymmetry": 0.68}, "Rh": {"Vzz_1e21_V_per_m2": -1.76, "asymmetry": 0.77}, "P": {"Vzz_1e21_V_per_m2": 0.71, "asymmetry": 0.91}, "O1": {"Vzz_1e21_V_per_m2": 11.6, "asymmetry": 0.75, "Vzz_axis": "at 20° to its shortest bond (to P)", "isotope": "17O", "quadrupole_coupling_size_MHz": 7.17, "highest_NQR_line_MHz": 1.98}, "O2": {"Vzz_1e21_V_per_m2": 9.37, "asymmetry": 0.33, "Vzz_axis": "towards a neighbouring P", "isotope": "17O", "quadrupole_coupling_size_MHz": 5.8, "highest_NQR_line_MHz": 1.7}, "O3": {"Vzz_1e21_V_per_m2": 10.1, "asymmetry": 0.68, "Vzz_axis": "at 18° to its shortest bond (to P)", "isotope": "17O", "quadrupole_coupling_size_MHz": 6.26, "highest_NQR_line_MHz": 1.75}}}, "ground_state": {"method": "r²SCAN", "program": "dft", "energy_above_hull_meV_per_atom": 2, "magnetic_order": "none"}, "notes_on_the_results": {"notes": ["By Löwdin's projections, O1's p orbital along the axis of Vzz holds 1.51 electrons, and the two across it 1.78 each on average; O2's p orbital along the axis of Vzz holds 1.57 electrons, and the two across it 1.79 each on average; O3's p orbital along the axis of Vzz holds 1.52 electrons, and the two across it 1.78 each on average. These counts move charge from anions to cations, so they compare only between sites with like neighbours, and to about 0.03 electron. In our tests such counts followed large changes of a gradient, but not always those of about 10%.", "Where the asymmetry is near 1, Vzz's sign and axis say little."]}, "run_times": {"this_property": ["r²SCAN single point with electric field gradients (14 atoms, 240 k-points): 17 s on 4 vCPUs (AMD EPYC).", "r²SCAN single point (14 atoms, 240 k-points): 33 s on 4 vCPUs (AMD EPYC).", "Together these used 3.3 vCPU-minutes."]}}